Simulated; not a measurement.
{"formula": "CeVO3", "space_group": "P2_1/c", "property": "band gap", "method": {"name": "HSE06, without phonons or spin–orbit coupling", "program": "dft", "known_error": "In our tests on 44 magnetic insulators of 3d metals, HSE06 missed the measured gap, mostly an edge of absorption, by 0.7 eV on average, and was usually too wide."}, "notes": ["The least direct gap is taken within one spin.", "Excitations within a partly filled d shell can absorb light far below this gap.", "Coordinates of k are in the reciprocal axes of the conventional cell.", "The remaining notes are on the crystal's structure and ground state.", "r²SCAN+U can choose the wrong magnetic order, or give one to a crystal that really has none.", "With a U, an order of the d orbitals can distort a crystal far more than it really does."], "caution": "The crystal's structure or ground state is in some doubt; see the notes after the results.", "structure": {"cell": {"a": 7.709, "b": 5.515, "c": 5.655, "beta": 90.19}, "sites": [["Ce", "4e", 0.2501, 0.0102, 0.459], ["V", "2a", 0, 0, 0], ["V", "2b", 0.5, 0, 0], ["O", "4e", 0.0419, 0.2108, 0.7023], ["O", "4e", 0.25, 0.5784, 0.5181], ["O", "4e", 0.4574, 0.2016, 0.7134]], "relaxed_in": "r²SCAN+U (U = 1 eV on Ce and 1 eV on V)", "starting_structure": "a measured one from the Crystallography Open Database"}, "values": {"band_gap_eV": 2.68, "gap_type": "indirect", "valence_top_at": "Γ", "conduction_bottom_at": "zone-boundary point k = (0, 0.5, 0.5)", "least_direct_gap_eV": 2.71, "least_direct_gap_at": "Γ", "sizes_of_the_largest_moments_within_atomic_spheres_μB": {"V": 1.49, "Ce": 0.94}}, "measured": ["Measured on CeVO3 (distorted perovskite, Pnma): ordered moment 1.2 μB (for V, 4.2 K, neutron diffraction)."], "ground_state": {"method": "r²SCAN+U", "program": "dft", "energy_above_hull_meV_per_atom": 0, "band_gap_eV": 0.75, "magnetic_order": "ferrimagnetic", "kind_of_order_is_decided_in_this_method": false}, "notes_on_the_results": {"notes": ["Both edges belong to the majority spin.", "The remaining notes are on the crystal's structure and ground state.", "The crystal's structure is within 0.1 Å of space group Pnma.", "The crystal's relaxation began in space group Pnma with 20 atoms in the primitive cell, and didn't keep that symmetry.", "One compound that might be among its lowest competing phases, Ce₁₆O₂₇ (from the Materials Project, space group P1, with 86 atoms in its primitive cell), went uncalculated, so the energy above the hull may be too low.", "Learned potentials relaxed some other structures of this formula and put them higher, and DFT didn't calculate them, so one may still be lower.", "The magnetic order is undecided, since the lowest states are too close to rank with confidence.", "The gap depends on the order: in r²SCAN+U and on the same k-points, another state, with opposed spins and no net moment, has a gap that is 0.10 eV wider."]}, "run_times": {"this_property": ["HSE06 single point with band energies (20 atoms, 36 k-points, bands at 7 k-points, spin-polarised): 35 min on 16 vCPUs (AMD EPYC)."]}}